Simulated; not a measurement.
{"layers_of": "CH3C", "formula": "C2H3", "series": "Only the coverage changes.", "face": "Mo₃Si(110)", "about": "Part of a network of reactions for the thermal atomic layer deposition of Mo3Si on itself. The slab was cut from the crystal at rev-vdW-DF2's lattice (a = 4.891 Å), and is 6.7 Å thick, with its lowest 44% of atoms held and Si outermost. In rev-vdW-DF2 it had the lowest surface energy of 15 endings of 5 low-index faces that aren't polar, each in its smallest cell, at chemical potentials midway between those of the film's equilibria with its two neighbouring solids. In rev-vdW-DF2's tests of this slab with Cl, CO and an adatom, a finer k-mesh than the energies' moved an energy of adsorption by up to 0.008 eV (0.5%), a wider cell (where the site was the same) by 0.005 eV (0.3%), and more held layers by 0.05 eV (3.1%), where the percentages are of those energies' mean size.", "method": "Plane-wave PAW DFT in our DFT code. rev-vdW-DF2 made the structures and vibrations, from starts that learned potentials proposed, and r²SCAN+rVV10, optB88-vdW and RPBE are single points on those structures. optB88-vdW is close kin to rev-vdW-DF2, so their agreement shows little. RPBE has no dispersion, so it binds large fragments too weakly, to the slab and to each other. A star marks what is adsorbed. Energies are electronic, with no zero-point energy unless they say so. PET-MAD ran with D3 dispersion. The slab is Mo48Si24, with its lowest 32 atoms held, in a cell of 1.35 nm² by 25 Å, with a dipole correction. Its k-mesh is 2×2 shifted for structures and 3×3 shifted for energies, which are extrapolated from a Gaussian smearing of 0.2 eV. Each energy had a search for lower electronic states. rev-vdW-DF2's also tested for a magnet, and the other methods have spin only where it found one. Each layer is the lowest that was found with every copy whole and touching the slab, and with no atom of the slab over about 1.8 Å from its site. It has to repeat with the cell, so an order that doesn't fit is missed. Copies may not come within bonding distance, of about 1.25 single bonds, except by metal, Si or B atoms, or as bare P. Nothing here tests a layer against breaking up, or against a compound of the film.", "known_errors": ["Against 9 binding energies of H, O and small molecules on Ru, Rh and Ir, derived from measurements, the mean absolute error was 0.33 eV (29% of the mean size) in rev-vdW-DF2, 0.49 (43%) in r²SCAN+rVV10, 0.33 (29%) in optB88-vdW and 0.29 (25%) in RPBE. In rev-vdW-DF2, all of them were too strong. RPBE's error is mostly that of NH₃ and two alkanes, which it binds too weakly or not at all. In rev-vdW-DF2, 7 differences between them of over 0.2 eV (0.61 on average) were 25% off, and 100% had the right sign. So rev-vdW-DF2 missed our pass mark (0.2 eV and 25%, with differences under 50% off and 85% right in sign). Trends between faces are barely tested. No measured case had a halogen, a precursor or a large ligand, or was on Mo or a compound.", "Against the 7 densest layers seen in vacuum on Ru and Rh, the mean absolute error was 0.10 of a layer (17% of the mean size) in rev-vdW-DF2, 0.14 (23%) in r²SCAN+rVV10, 0.10 (17%) in optB88-vdW and 0.08 (14%) in RPBE. Ours end where one more molecule binds by under 30 kT, partly at assumed temperatures, and Cl's and Br's were 56% and 31% too dense in rev-vdW-DF2, though slow sticking may limit the measured ones. Against 2 measured falls of binding with coverage on Ru, the mean absolute error was 0.18 eV (41% of the mean size) in rev-vdW-DF2, 0.15 (34%) in r²SCAN+rVV10, 0.18 (40%) in optB88-vdW and 0.07 (16%) in RPBE. So rev-vdW-DF2 met our pass mark (20% in the layers, and 0.2 eV and 50% in the falls). No measured case was of a large ligand, or on Mo or a compound.", "For 42 random fragments and faces, a search twice as long from another seed differed by 0.010 eV a copy on average over 216 counts (4% of their mean change with coverage), and 0.24 at worst, where no atom of the slab had moved by over 0.8 Å. Where one had, it was 0.037 eV a copy on average over 69 counts (11% of their mean change with coverage), and 0.23 at worst.", "In 54 random cases with no spin in the narrower cells, VASP's r²SCAN+rVV10 gave the changes in a copy's mean energy with coverage within 0.011 eV of this program's on average (2.4% of their mean size), and 0.05 eV at worst."], "search": "At each count the learned potential PET-MAD began 64 to 96 relaxations, of ordered and random arrangements and of changes to the lowest. Another learned potential also ranked the lowest, with short anneals. DFT relaxed up to 4 of each count, and a lower one may exist.", "reaction": "2 CH4(g) → CH3C* + 2.5 H2(g)", "how_to_read": "A further copy's energy is the mean for those added since the row before. Structures have z from the clean slab's highest atom, and leave out H. Distances between copies leave out H. Only the last listed copy vibrates, with everything else still, and it needn't be a typical one.", "clean_face_in_rev-vdW-DF2": {"sides_Å": [[11.98, 0.0], [-3.99, 11.3]], "repeats_of_its_smallest_cell": 4, "work_function_eV": 4.7, "highest_atoms_Å": "Mo 9.42 0.62 -2.37; Mo 5.43 3.44 -2.37; Mo -2.56 9.09 -2.37; Mo 1.44 6.27 -2.37; Mo 6.55 0.79 -2.37; Mo 2.56 3.61 -2.37; Mo 6.55 9.26 -2.37; Mo -1.44 6.44 -2.37; Mo 3.99 7.77 -1.53; Mo 0.00 10.59 -1.53; Mo 7.99 4.94 -1.53; Mo 0.00 2.12 -1.53; Mo 2.00 9.18 -1.52; Mo 2.00 0.71 -1.53; Mo 5.99 6.35 -1.53; Mo 9.98 3.53 -1.53; Mo 4.45 10.52 -0.58; Mo 4.45 2.05 -0.58; Mo 8.44 7.70 -0.58; Mo 0.45 4.88 -0.58; Mo 7.53 2.18 -0.58; Mo 3.54 5.01 -0.58; Mo 7.53 10.66 -0.58; Mo -0.45 7.83 -0.58; Si 6.04 0.06 0.00; Si 2.04 2.89 0.00; Si 6.04 8.54 0.00; Si -1.95 5.71 0.00; Si 1.95 7.00 0.00; Si -2.04 9.82 0.00; Si 5.94 4.17 0.00; Si 9.94 1.35 0.00"}, "layers": [{"copies": 1, "per_nm²": 0.7, "each_further_copy_eV": {"rev-vdW-DF2": 1.8, "r²SCAN+rVV10": 2.08, "optB88-vdW": 1.81, "RPBE": 2.43, "range": "0.63 eV, 31% of their mean size (0.28 eV without RPBE)", "signs": "agree"}, "in_rev-vdW-DF2": {"copies_by_their_bonds": {"C to 2 Mo and 1 Si": 1}, "bonds_to_the_slab_Å": {"C–Mo": "2.11 to 2.22", "C–Si": "1.92"}, "mean_bader_charge_e": -1.11, "work_function_eV": 4.57, "largest_move_of_a_slab_atom_Å": 0.11, "the_last_copy's_wavenumbers_cm-1": "124 158 168 262 322 391 975 983 1083 1342 1409 1421 2900 2956 2968", "structure_Å": "C 2.06 5.40 0.95; C 1.99 5.20 2.44"}}, {"copies": 4, "per_nm²": 3.0, "each_further_copy_eV": {"rev-vdW-DF2": 1.76, "r²SCAN+rVV10": 2.05, "optB88-vdW": 1.77, "RPBE": 2.41, "range": "0.65 eV, 33% of their mean size (0.29 eV without RPBE)", "signs": "agree"}, "mean_of_all_copies_eV": {"rev-vdW-DF2": 1.77, "r²SCAN+rVV10": 2.06, "optB88-vdW": 1.78, "RPBE": 2.42}, "in_rev-vdW-DF2": {"copies_by_their_bonds": {"C to 2 Mo and 1 Si": 4}, "bonds_to_the_slab_Å": {"C–Mo": "2.10 to 2.23", "C–Si": "1.91"}, "to_the_nearest_other_copy_Å": "4.89", "mean_bader_charge_e": -1.12, "work_function_eV": 4.26, "largest_move_of_a_slab_atom_Å": 0.16, "the_last_copy's_wavenumbers_cm-1": "131 163 169 259 334 395 974 985 1085 1338 1411 1420 2895 2952 2962", "structure_Å": "C -1.96 8.27 0.96; C -2.02 8.09 2.45; C 6.03 11.09 0.96; C 5.97 10.91 2.45; C 2.03 5.45 0.96; C 1.97 5.26 2.45; C 6.03 2.62 0.96; C 5.96 2.44 2.45"}}, {"copies": 6, "per_nm²": 4.4, "each_further_copy_eV": {"rev-vdW-DF2": 2.0, "r²SCAN+rVV10": 2.23, "optB88-vdW": 2.0, "RPBE": 2.87, "range": "0.87 eV, 38% of their mean size (0.23 eV without RPBE)", "signs": "agree"}, "mean_of_all_copies_eV": {"rev-vdW-DF2": 1.85, "r²SCAN+rVV10": 2.11, "optB88-vdW": 1.85, "RPBE": 2.57}, "in_rev-vdW-DF2": {"copies_by_their_bonds": {"C to 2 Mo and 1 Si": 5, "C to 2 Mo and 2 Si": 1}, "bonds_to_the_slab_Å": {"C–Mo": "2.08 to 2.33", "C–Si": "1.82 to 2.14"}, "to_the_nearest_other_copy_Å": "3.03 to 4.11", "mean_bader_charge_e": -1.18, "work_function_eV": 4.13, "largest_move_of_a_slab_atom_Å": 0.22, "the_last_copy_is_bonded": "C to 2 Mo and 1 Si", "the_last_copy's_wavenumbers_cm-1": "142 166 193 264 362 398 972 982 1092 1335 1407 1419 2888 2943 2955", "structure_Å": "C 5.96 10.48 0.92; C 6.02 10.49 2.44; C 1.93 4.33 0.97; C 1.86 4.52 2.47; C 9.17 2.67 0.66; C 9.22 3.34 2.02; C 3.58 6.85 0.56; C 4.16 7.11 1.93; C -2.09 7.25 0.98; C -1.98 7.43 2.47; C 5.89 1.59 0.97; C 5.88 1.77 2.46"}}, {"copies": 8, "per_nm²": 5.9, "each_further_copy_eV": {"rev-vdW-DF2": 2.1, "r²SCAN+rVV10": 2.3, "optB88-vdW": 2.11, "RPBE": 2.96, "range": "0.86 eV, 36% of their mean size (0.20 eV without RPBE)", "signs": "agree"}, "mean_of_all_copies_eV": {"rev-vdW-DF2": 1.91, "r²SCAN+rVV10": 2.16, "optB88-vdW": 1.92, "RPBE": 2.67}, "in_rev-vdW-DF2": {"copies_by_their_bonds": {"C to 2 Mo and 1 Si": 6, "C to 2 Mo and 2 Si": 2}, "bonds_to_the_slab_Å": {"C–Mo": "2.10 to 2.36", "C–Si": "1.81 to 2.04"}, "to_the_nearest_other_copy_Å": "3.19 to 3.52", "mean_bader_charge_e": -1.24, "work_function_eV": 4.0, "largest_move_of_a_slab_atom_Å": 0.24, "the_last_copy_is_bonded": "C to 2 Mo and 1 Si", "the_last_copy's_wavenumbers_cm-1": "166 185 248 272 385 522 966 987 1106 1330 1408 1412 2876 2924 2941", "structure_Å": "C 3.57 3.31 1.00; C 3.69 3.44 2.50; C 7.57 8.96 1.00; C 7.68 9.09 2.50; C 3.45 6.72 0.67; C 4.02 7.10 2.01; C 11.44 1.08 0.67; C 12.01 1.45 2.01; C 7.95 0.70 0.93; C 7.93 0.69 2.46; C -0.04 6.35 0.93; C -0.05 6.34 2.46; C 8.46 5.92 0.65; C 7.95 5.52 2.00; C 4.47 0.27 0.65; C 3.96 -0.13 2.00"}}, {"copies": 10, "per_nm²": 7.4, "each_further_copy_eV": {"rev-vdW-DF2": 2.3, "r²SCAN+rVV10": 2.53, "optB88-vdW": 2.27, "RPBE": 3.38, "range": "1.11 eV, 42% of their mean size (0.26 eV without RPBE)", "signs": "agree"}, "mean_of_all_copies_eV": {"rev-vdW-DF2": 1.99, "r²SCAN+rVV10": 2.23, "optB88-vdW": 1.99, "RPBE": 2.81}, "in_rev-vdW-DF2": {"copies_by_their_bonds": {"C to 2 Mo and 1 Si": 8, "C to 2 Mo and 2 Si": 2}, "bonds_to_the_slab_Å": {"C–Mo": "2.12 to 2.32", "C–Si": "1.81 to 2.04"}, "to_the_nearest_other_copy_Å": "2.89 to 3.28", "mean_bader_charge_e": -1.24, "work_function_eV": 3.86, "largest_move_of_a_slab_atom_Å": 0.3, "the_last_copy_is_bonded": "C to 2 Mo and 1 Si", "the_last_copy's_wavenumbers_cm-1": "164 230 257 313 387 519 966 988 1100 1333 1405 1414 2864 2931 2959", "structure_Å": "C 3.33 3.51 1.03; C 3.34 3.68 2.52; C 7.32 9.16 1.03; C 7.34 9.33 2.52; C 3.41 6.77 0.63; C 3.97 7.13 1.98; C 11.40 1.12 0.63; C 11.95 1.48 1.98; C 7.99 0.48 0.93; C 8.10 0.16 2.41; C 0.00 6.13 0.93; C 0.11 5.80 2.41; C -1.85 8.50 1.05; C -1.67 8.36 2.54; C 6.14 2.86 1.05; C 6.32 2.71 2.54; C 8.48 5.91 0.64; C 7.95 5.59 2.01; C 4.49 0.26 0.64; C 3.96 -0.06 2.01"}}, {"copies": 12, "per_nm²": 8.9, "each_further_copy_eV": {"rev-vdW-DF2": 2.91, "r²SCAN+rVV10": 3.12, "optB88-vdW": 2.98, "RPBE": 4.22, "range": "1.31 eV, 40% of their mean size (0.21 eV without RPBE)", "signs": "agree"}, "mean_of_all_copies_eV": {"rev-vdW-DF2": 2.14, "r²SCAN+rVV10": 2.38, "optB88-vdW": 2.15, "RPBE": 3.04}, "in_rev-vdW-DF2": {"copies_by_their_bonds": {"C to 2 Mo and 1 Si": 9, "C to 3 Mo and 1 Si": 2, "C to 2 Mo and 2 Si": 1}, "bonds_to_the_slab_Å": {"C–Mo": "2.09 to 2.61", "C–Si": "1.80 to 1.98"}, "to_the_nearest_other_copy_Å": "2.90 to 3.19", "mean_bader_charge_e": -1.21, "work_function_eV": 3.76, "largest_move_of_a_slab_atom_Å": 0.33, "the_last_copy_is_bonded": "C to 2 Mo and 1 Si", "the_last_copy's_wavenumbers_cm-1": "196 212 251 301 381 486 970 982 1095 1337 1421 1430 2917 2980 3007", "structure_Å": "C 1.78 4.92 0.97; C 1.55 5.12 2.47; C 8.40 9.60 0.97; C 7.91 9.69 2.39; C 4.56 3.93 1.05; C 4.39 4.05 2.54; C 5.93 1.38 1.13; C 5.90 1.36 2.63; C 7.82 3.89 0.58; C 8.41 3.99 1.96; C -1.94 7.22 1.02; C -1.83 7.32 2.51; C 2.64 1.54 0.64; C 2.49 0.92 2.01; C -0.69 2.96 0.24; C -0.51 2.90 1.76; C 4.01 8.70 0.35; C 3.84 8.47 1.84; C 6.72 7.08 0.56; C 6.51 6.58 1.95; C 1.09 8.26 0.69; C 0.90 8.93 2.02; C 8.78 0.74 1.01; C 8.85 0.48 2.49"}}, {"copies": 13, "per_nm²": 9.6, "each_further_copy_eV": {"rev-vdW-DF2": 3.75, "r²SCAN+rVV10": 3.87, "optB88-vdW": 3.75, "RPBE": 4.96, "range": "1.21 eV, 30% of their mean size (0.12 eV without RPBE)", "signs": "agree"}, "mean_of_all_copies_eV": {"rev-vdW-DF2": 2.27, "r²SCAN+rVV10": 2.5, "optB88-vdW": 2.28, "RPBE": 3.19}, "in_rev-vdW-DF2": {"copies_by_their_bonds": {"C to 2 Mo and 1 Si": 10, "C to 1 Mo and 1 Si": 1, "C to 2 Mo and 2 Si": 1, "C to 3 Mo and 1 Si": 1}, "bonds_to_the_slab_Å": {"C–Mo": "1.99 to 2.42", "C–Si": "1.79 to 2.04"}, "to_the_nearest_other_copy_Å": "2.72 to 3.13", "mean_bader_charge_e": -1.19, "work_function_eV": 3.6, "largest_move_of_a_slab_atom_Å": 0.4, "the_last_copy_is_bonded": "C to 2 Mo and 1 Si", "the_last_copy's_wavenumbers_cm-1": "230 257 325 384 391 525 977 989 1117 1336 1425 1429 2910 2962 2979", "structure_Å": "C -1.74 6.99 1.06; C -1.67 6.83 2.56; C 4.14 8.73 0.45; C 3.84 8.51 1.92; C 2.31 1.58 0.58; C 1.82 0.98 1.87; C 6.75 7.03 0.55; C 6.36 6.51 1.91; C 4.83 0.89 1.32; C 4.58 0.64 2.76; C 7.74 3.91 0.53; C 8.32 4.07 1.90; C -3.35 9.46 1.04; C -3.23 9.40 2.54; C 7.70 0.85 0.97; C 7.68 1.10 2.45; C 6.24 11.14 1.04; C 6.12 10.73 2.48; C 1.80 4.99 0.98; C 1.68 5.21 2.49; C -0.75 2.95 0.27; C -0.56 3.11 1.78; C 1.14 8.28 0.65; C 0.88 8.85 2.01; C 4.50 3.83 1.06; C 4.43 3.84 2.56"}}, {"copies": 14, "per_nm²": 10.3, "each_further_copy_eV": {"rev-vdW-DF2": 4.36, "r²SCAN+rVV10": 4.68, "optB88-vdW": 4.37, "RPBE": 5.73, "range": "1.37 eV, 29% of their mean size (0.32 eV without RPBE)", "signs": "agree"}, "mean_of_all_copies_eV": {"rev-vdW-DF2": 2.41, "r²SCAN+rVV10": 2.65, "optB88-vdW": 2.43, "RPBE": 3.37}, "in_rev-vdW-DF2": {"copies_by_their_bonds": {"C to 2 Mo and 1 Si": 14}, "bonds_to_the_slab_Å": {"C–Mo": "2.05 to 2.50", "C–Si": "1.82 to 1.88"}, "to_the_nearest_other_copy_Å": "2.69 to 3.02", "mean_bader_charge_e": -1.15, "work_function_eV": 3.68, "largest_move_of_a_slab_atom_Å": 0.27, "the_last_copy's_wavenumbers_cm-1": "193 274 330 363 415 550 947 1001 1080 1335 1406 1441 2890 2938 3113", "structure_Å": "C 1.16 8.59 0.57; C 1.36 9.10 1.96; C 7.34 0.35 1.12; C 7.29 0.25 2.62; C 10.08 -0.07 1.07; C 10.18 0.04 2.57; C 7.53 8.93 1.01; C 7.41 8.83 2.50; C 2.10 5.58 1.07; C 2.19 5.69 2.57; C 4.13 0.30 0.50; C 3.44 0.25 1.84; C 8.13 5.95 0.50; C 7.43 5.90 1.84; C -0.64 6.00 1.12; C -0.70 5.89 2.62; C 3.54 3.28 1.01; C 3.42 3.18 2.50; C 6.20 2.92 1.11; C 6.20 2.95 2.60; C -1.79 8.57 1.11; C -1.79 8.59 2.60; C 0.38 3.01 0.59; C 0.19 2.39 1.95; C 9.15 2.94 0.57; C 9.34 3.45 1.96; C 4.37 8.65 0.59; C 4.18 8.04 1.95"}}, {"copies": 16, "per_nm²": 11.8, "each_further_copy_eV": {"rev-vdW-DF2": 4.59, "r²SCAN+rVV10": 4.78, "optB88-vdW": 4.69, "RPBE": 6.13, "range": "1.54 eV, 31% of their mean size (0.19 eV without RPBE)", "signs": "agree"}, "mean_of_all_copies_eV": {"rev-vdW-DF2": 2.69, "r²SCAN+rVV10": 2.92, "optB88-vdW": 2.71, "RPBE": 3.72}, "in_rev-vdW-DF2": {"copies_by_their_bonds": {"C to 2 Mo and 1 Si": 16}, "bonds_to_the_slab_Å": {"C–Mo": "2.09 to 2.25", "C–Si": "1.82 to 1.84"}, "to_the_nearest_other_copy_Å": "2.71 to 2.76", "mean_bader_charge_e": -1.17, "work_function_eV": 3.56, "largest_move_of_a_slab_atom_Å": 0.2, "the_last_copy's_wavenumbers_cm-1": "277 335 417 460 495 563 952 970 1124 1333 1426 1471 2976 3066 3250", "structure_Å": "C 5.14 5.78 0.51; C 5.05 6.23 1.93; C 1.15 8.60 0.51; C 1.06 9.06 1.92; C 7.38 0.41 1.07; C 7.24 0.46 2.57; C 10.06 -0.04 1.07; C 9.97 0.08 2.57; C 7.38 8.88 1.07; C 7.24 8.93 2.57; C 2.07 5.61 1.07; C 1.98 5.73 2.57; C 4.25 0.29 0.51; C 3.80 0.22 1.93; C 8.25 5.94 0.51; C 7.79 5.86 1.93; C -0.61 6.06 1.07; C -0.75 6.10 2.57; C 3.39 3.24 1.07; C 3.25 3.28 2.57; C 6.06 2.79 1.07; C 5.98 2.90 2.57; C -1.92 8.44 1.07; C -2.01 8.55 2.57; C 0.26 3.11 0.51; C -0.20 3.04 1.93; C 9.13 2.96 0.51; C 9.05 3.41 1.93; C 1.15 0.13 0.51; C 1.06 0.59 1.92; C 4.25 8.76 0.51; C 3.80 8.69 1.93"}}], "denser_layers": "With 17 copies PET-MAD's relaxations left no such layer: two copies came within bonding distance (32 starts). DFT didn't try that count. So the last row is where the search ended, and a real layer may saturate before or after it.", "whether_the_methods_agree_on_further_copies": {"margin_eV": 0.05, "on_each_member's_sign": {"agree": 9, "disagree": 0}, "on_each_pair's_order": {"agree": 35, "disagree": 0, "too_close_to_tell": 1}}, "run_times": ["a search for a fragment's layers with the learned potential PET-MAD (172 atoms): 3,892 s on 16 vCPUs (AMD EPYC).", "anneals by molecular dynamics, and relaxations with a learned potential, and not DFT, 9 runs (77 to 152 atoms): 110 to 137 s each on one shared H100.", "relaxations with a learned potential, and not DFT, 9 runs (77 to 152 atoms): 1 to 3 s each on one shared H100.", "rev-vdW-DF2 relaxation of a slab in our DFT code, 36 runs (72 to 152 atoms): 31 to 431 s each on 16 vCPUs (AMD EPYC, Intel Xeon).", "rev-vdW-DF2 single point on a slab in our DFT code, with a search for lower electronic states, 11 runs (72 to 152 atoms): 15 to 555 s each on 16 vCPUs (AMD EPYC, Intel Xeon).", "r²SCAN+rVV10 single point on a slab in our DFT code, with a search for lower electronic states, 10 runs (72 to 152 atoms): 108 to 291 s each on 16 vCPUs (AMD EPYC).", "optB88-vdW single point on a slab in our DFT code, with a search for lower electronic states, 10 runs (72 to 152 atoms): 43 to 110 s each on 16 vCPUs (AMD EPYC).", "RPBE single point on a slab in our DFT code, with a search for lower electronic states, 10 runs (72 to 152 atoms): 35 to 87 s each on 16 vCPUs (AMD EPYC, Intel Xeon).", "rev-vdW-DF2 force constants of an adsorbate by finite differences in our DFT code, 9 runs (77 to 152 atoms): 586 to 748 s each on 16 vCPUs (AMD EPYC)."]}